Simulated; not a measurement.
{"formula": "K3Pd3P2", "space_group": "R-3m", "property": "relaxed structure and formation energy", "method": {"name": "r²SCAN", "program": "dft", "known_error": "On compounds other than oxides and halides in our tests, it missed measured formation enthalpies by 0.06 eV per atom and volumes by 1.6% on average. Its competing phases and elements may have used any of our builds. Put on one zero, their energies agreed within 0.13 meV per atom in nine of ten, but about one magnetic run in fifty ended in another state."}, "notes": ["A learned potential took the relaxation's first steps, and DFT finished it. No distortion of lower symmetry was looked for, except any that an order of spins or orbitals brings, so the crystal may be unstable against one.", "The hull is built from a list of measured and predicted phases of these elements, in the same method. Most of those were relaxed by a learned potential and then loosely by DFT, which in a few left the potential's cell as it was.", "In our tests the cohesive energies of 22 transition metals missed by 0.4 eV per atom on average, and a compound carries its elements' errors in proportion.", "The states at the Fermi level are averaged over about 0.1 eV.", "A label such as K1 counts that element's sites, in the structure's order.", "The formation energy is relative to bcc K, fcc Pd (ferromagnetic in r²SCAN, unlike the real metal; the moments lower that metal by about 10 meV per Pd atom) and black P (measured enthalpies usually start from red P or else from white P, which lies higher).", "Our list of phases has no other structure of this formula, so none was compared."], "structure": {"cell": {"a": 5.705, "c": 20.215}, "sites": [["K", "3a", 0, 0, 0], ["K", "6c", 0, 0, 0.4119], ["Pd", "9d", 0.5, 0, 0.5], ["P", "6c", 0, 0, 0.2488]], "relaxed_in": "r²SCAN", "before_relaxation": {"source": "a calculated one, made by putting other elements into a structure from the Materials Project or the Crystallography Open Database and relaxing it with the learned potential PET-OMat", "space_group": "R-3m", "cell": {"a": 5.77, "c": 20.336}, "sites": [["K", "3a", 0, 0, 0], ["K", "6c", 0, 0, 0.4108], ["Pd", "9d", 0.5, 0, 0.5], ["P", "6c", 0, 0, 0.2489]]}}, "values": {"formation_energy_eV_per_atom": -0.512, "energy_above_hull_meV_per_atom": 0, "cohesive_energy_eV_per_atom": 3.21, "band_gap_eV": 0.0, "states_at_fermi_level_per_eV_per_atom": 0.47, "unenhanced_sommerfeld_coefficient_mJ_per_K2_per_mol_of_atoms": 1.11, "density_g_per_cm3": 4.36, "volume_Å3_per_atom": 23.74, "magnetic_order": "none", "dimensions_of_bonding": 3, "is_polar": false, "nearest_neighbours_Å": {"Pd–P": 2.34, "K–P": 3.3, "K–K": 3.56}, "neighbours": {"K1": "6 K at 3.66 Å, 6 P at 3.71 Å and 6 Pd at 3.75 Å [KP₆ octahedron, angles 80 to 100°]", "K2": "4 P at 3.30 Å, 6 Pd at 3.36 Å and 4 K (1 at 3.56 and 3 at 3.66 Å)", "Pd": "2 P at 2.34 Å (180° apart), 4 Pd at 2.85 Å and 6 K (4 at 3.36 and 2 at 3.75 Å)", "P": "3 Pd at 2.34 Å and 7 K (4 at 3.30 and 3 at 3.71 Å)"}, "lowest_mixture_of_other_formulas": [{"formula": "K2PdP", "space_group": "Cmcm", "share_of_atoms": 0.5, "formation_energy_eV_per_atom": -0.49, "structure_is_from": "Alexandria"}, {"formula": "KPd3P", "space_group": "R-3m", "share_of_atoms": 0.312, "formation_energy_eV_per_atom": -0.457, "structure_is_by_analogy": true}, {"formula": "KPdP", "space_group": "P2_1/c", "share_of_atoms": 0.188, "formation_energy_eV_per_atom": -0.584, "structure_is_from": "Alexandria"}], "energy_above_that_mixture_meV_per_atom": -14}, "notes_on_the_results": {"notes": ["The relaxed crystal is itself among the listed phases, one from OQMD.", "No lower state came from starting with parallel or opposed spins."]}, "run_times": {"relaxation_and_ground_state": ["r²SCAN single point, 8 runs (8 atoms): from 6 s (200 k-points, light settings) to 24 s (196 k-points, spin-polarised, light settings) on 4 vCPUs (Intel Xeon), summing to 2.1 min.", "r²SCAN single point, 4 runs (16 atoms, spin-polarised, light settings): from 14 s (98 k-points) to 23 s (100 k-points) on 16 vCPUs (Intel Xeon), summing to 73 s.", "r²SCAN relaxation (8 atoms, 245 k-points, 5 steps): 7 s on 16 vCPUs (Intel Xeon).", "r²SCAN single point with band energies (8 atoms, 245 k-points, bands at 154 k-points): 12 s on 16 vCPUs (Intel Xeon).", "Together these used 33 vCPU-minutes."]}}